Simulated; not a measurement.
{"formula": "Y8As3PSe3", "space_group": "R-3m", "property": "Bader charges", "method": {"name": "r²SCAN+rVV10, with Bader's analysis of the density", "program": "our DFT code", "known_error": "In our tests on over 100 crystals, our DFT code's and VASP's mean charges of an element differed by 0.01 e in the median, and by about 0.3 e at most, in perchlorates, where our DFT code's match a calculation with all the electrons."}, "notes": ["Sites are numbered by element in the order of the structure's list, and are given only where an element's atoms differ by 0.05 e or more.", "A Bader charge is not an oxidation state: in a salt it's usually smaller, and in an alloy it also counts how the atoms share the space.", "Our own script averages the atoms' charges, and gives any maximum of the density on a bond between two like atoms of a non-metal or metalloid to those atoms.", "Electrons between the atoms, as in an electride, count as an atom's unless the density has a maximum there."], "values": {"mean_charges_e": {"Y": 1.62, "As": -2.03, "P": -2.04, "Se": -1.61}, "charges_of_unlike_sites_e": {"Y1": 1.78, "Y2": 1.57}, "mean_basin_volumes_Å3": {"Y": 18.5, "As": 33.6, "P": 30.5, "Se": 32.5}}, "structure": {"cell": {"a": 8.1, "c": 19.891}, "sites": [["Y", "6c", 0, 0, 0.2458], ["Y", "18h", 0.1603, 0.8397, 0.0829], ["As", "9d", 0.5, 0, 0.5], ["P", "3a", 0, 0, 0], ["Se", "9e", 0.5, 0, 0]], "relaxed_in": "r²SCAN+rVV10", "starting_structure": "a calculated one from the Alexandria database"}, "ground_state": {"method": "r²SCAN+rVV10", "program": "our DFT code", "energy_above_hull_meV_per_atom": 39, "magnetic_order": "none"}, "run_times": {"this_property": ["Our DFT code, r²SCAN+rVV10 single point with Bader charges (15 atoms, 6×6×6 k-mesh): 18 s on 16 vCPUs (AMD EPYC)."]}}